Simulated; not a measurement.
{"series": "Si–Si + H₂O → Si–OH + H–Si, at the vacancy that O99 leaves in a stack of HfO₂/SiO₂ on Si(001), and in stacks of the same bonding, by the channel's share of Ge", "what_changes": "the channel's share of Ge", "about": "These values are gathered from the members' own records, and the series may have further members that aren't given here. A pair of members is compared in the methods that have both. The methods disagree on it if two put it in opposite orders, each by more than any stated margin, and it's otherwise too close to tell if one is within that margin. Signs are counted likewise. A percentage is null where the mean size is within the margin. Agreement between methods doesn't show that they're right.", "quantities": [{"quantity": "the barrier from the start, in eV", "methods_and_checks": ["Plane-wave PAW DFT, with waves that fade out about a cutoff of 510 eV and end at 561, the one k-point (¼, ¼, ¼) and 0.01 eV of Gaussian smearing. A learned potential proposed each route, and r²SCAN and HSE06 each relaxed its ends and its elastic band, unless a member's note says otherwise. The other hybrids are single points on HSE06's path, and the other functionals on r²SCAN's. Each member has its own lowest route, so the partner atoms can differ, as well as what the series changes. A route has a start and an end. Each is this route's own local minimum, with the reactants or the products side by side, and their lowest form can lie well under it. A site alone was relaxed once from the clean stack's structure, with no search for lower forms. Against 10 measured activation energies of H₂'s reaction with dangling bonds and of the H's loss, with zero-point terms, HSE06 was 0.35 eV off on average (16% of their size). That missed our marks, but beat predicting no change between like cases. The others' mean misses were: HISS 0.36 eV (17%), r²SCAN 0.39 eV (18%). At the Si and Ge of a channel, its barriers counted from H₂ in the gas were on average 0.33 eV too low (21%), and its energies to free an H atom 0.48 eV too high (18%). Some of the measured barriers count from H₂ dissolved in the oxide, which could move that first error by 0.1 eV (6%) either way. Those are all in Si, SiGe, SiC or SiO₂, and no other material's, passivant's or step's energy was checked."], "members": [{"member": "0%: a vacancy of O, with Si", "note": "In HSE06 the molecule starts bonded to Hf140, 1.45 eV under the separated parts, so the barrier from the start includes freeing it from there.", "HSE06": 3.32, "HISS": 3.54, "r²SCAN": 3.22, "r²SCAN+rVV10": 3.23, "RPBE": 3.1}, {"member": "25%: a vacancy of O, with Si₀.₇₅Ge₀.₂₅", "note": "In HSE06 the molecule starts bonded to Hf140, 1.45 eV under the separated parts, so the barrier from the start includes freeing it from there.", "HSE06": 3.3, "HISS": 3.52, "r²SCAN": 3.2, "r²SCAN+rVV10": 3.21, "RPBE": 3.08}, {"member": "50%: a vacancy of O, with Si₀.₅Ge₀.₅", "note": "In HSE06 the molecule starts bonded to Hf140, 1.45 eV under the separated parts, so the barrier from the start includes freeing it from there.", "HSE06": 3.3, "HISS": 3.53, "r²SCAN": 3.19, "r²SCAN+rVV10": 3.21, "RPBE": 3.07}], "agreement": {"margin": 0.05, "all methods": {"on_each_member's_sign": {"agree": 3, "disagree": 0}, "on_each_pair's_order": {"agree": 0, "disagree": 0, "too_close_to_tell": 3}}, "HISS against HSE06": {"on_each_member's_sign": {"agree": 3, "disagree": 0}, "on_each_pair's_order": {"agree": 0, "disagree": 0, "too_close_to_tell": 3}, "mean_difference": 0.223, "mean_absolute_difference_as_percent_of_the_mean_size": 6.8, "mean_absolute_difference_in_changes_between_members_as_percent_of_their_mean_size": null}, "r²SCAN against HSE06": {"on_each_member's_sign": {"agree": 3, "disagree": 0}, "on_each_pair's_order": {"agree": 0, "disagree": 0, "too_close_to_tell": 3}, "mean_difference": -0.103, "mean_absolute_difference_as_percent_of_the_mean_size": 3.1, "mean_absolute_difference_in_changes_between_members_as_percent_of_their_mean_size": null}, "r²SCAN+rVV10 against HSE06": {"on_each_member's_sign": {"agree": 3, "disagree": 0}, "on_each_pair's_order": {"agree": 0, "disagree": 0, "too_close_to_tell": 3}, "mean_difference": -0.09, "mean_absolute_difference_as_percent_of_the_mean_size": 2.7, "mean_absolute_difference_in_changes_between_members_as_percent_of_their_mean_size": null}, "RPBE against HSE06": {"on_each_member's_sign": {"agree": 3, "disagree": 0}, "on_each_pair's_order": {"agree": 0, "disagree": 0, "too_close_to_tell": 3}, "mean_difference": -0.223, "mean_absolute_difference_as_percent_of_the_mean_size": 6.8, "mean_absolute_difference_in_changes_between_members_as_percent_of_their_mean_size": null}}}, {"quantity": "the reverse barrier, in eV", "methods_and_checks": ["Plane-wave PAW DFT, with waves that fade out about a cutoff of 510 eV and end at 561, the one k-point (¼, ¼, ¼) and 0.01 eV of Gaussian smearing. A learned potential proposed each route, and r²SCAN and HSE06 each relaxed its ends and its elastic band, unless a member's note says otherwise. The other hybrids are single points on HSE06's path, and the other functionals on r²SCAN's. Each member has its own lowest route, so the partner atoms can differ, as well as what the series changes. A route has a start and an end. Each is this route's own local minimum, with the reactants or the products side by side, and their lowest form can lie well under it. A site alone was relaxed once from the clean stack's structure, with no search for lower forms. Against 10 measured activation energies of H₂'s reaction with dangling bonds and of the H's loss, with zero-point terms, HSE06 was 0.35 eV off on average (16% of their size). That missed our marks, but beat predicting no change between like cases. The others' mean misses were: HISS 0.36 eV (17%), r²SCAN 0.39 eV (18%). At the Si and Ge of a channel, its barriers counted from H₂ in the gas were on average 0.33 eV too low (21%), and its energies to free an H atom 0.48 eV too high (18%). Some of the measured barriers count from H₂ dissolved in the oxide, which could move that first error by 0.1 eV (6%) either way. Those are all in Si, SiGe, SiC or SiO₂, and no other material's, passivant's or step's energy was checked."], "members": [{"member": "0%: a vacancy of O, with Si", "note": "In HSE06 the molecule starts bonded to Hf140, 1.45 eV under the separated parts, so the barrier from the start includes freeing it from there.", "HSE06": 1.64, "HISS": 1.85, "r²SCAN": 1.62, "r²SCAN+rVV10": 1.61, "RPBE": 1.42}, {"member": "25%: a vacancy of O, with Si₀.₇₅Ge₀.₂₅", "note": "In HSE06 the molecule starts bonded to Hf140, 1.45 eV under the separated parts, so the barrier from the start includes freeing it from there.", "HSE06": 1.69, "HISS": 1.91, "r²SCAN": 1.67, "r²SCAN+rVV10": 1.65, "RPBE": 1.46}, {"member": "50%: a vacancy of O, with Si₀.₅Ge₀.₅", "note": "In HSE06 the molecule starts bonded to Hf140, 1.45 eV under the separated parts, so the barrier from the start includes freeing it from there.", "HSE06": 1.62, "HISS": 1.84, "r²SCAN": 1.61, "r²SCAN+rVV10": 1.6, "RPBE": 1.39}], "agreement": {"margin": 0.05, "all methods": {"on_each_member's_sign": {"agree": 3, "disagree": 0}, "on_each_pair's_order": {"agree": 0, "disagree": 0, "too_close_to_tell": 3}}, "HISS against HSE06": {"on_each_member's_sign": {"agree": 3, "disagree": 0}, "on_each_pair's_order": {"agree": 1, "disagree": 0, "too_close_to_tell": 2}, "mean_difference": 0.217, "mean_absolute_difference_as_percent_of_the_mean_size": 13.1, "mean_absolute_difference_in_changes_between_members_as_percent_of_their_mean_size": null}, "r²SCAN against HSE06": {"on_each_member's_sign": {"agree": 3, "disagree": 0}, "on_each_pair's_order": {"agree": 1, "disagree": 0, "too_close_to_tell": 2}, "mean_difference": -0.0167, "mean_absolute_difference_as_percent_of_the_mean_size": 1.0, "mean_absolute_difference_in_changes_between_members_as_percent_of_their_mean_size": null}, "r²SCAN+rVV10 against HSE06": {"on_each_member's_sign": {"agree": 3, "disagree": 0}, "on_each_pair's_order": {"agree": 0, "disagree": 0, "too_close_to_tell": 3}, "mean_difference": -0.03, "mean_absolute_difference_as_percent_of_the_mean_size": 1.8, "mean_absolute_difference_in_changes_between_members_as_percent_of_their_mean_size": null}, "RPBE against HSE06": {"on_each_member's_sign": {"agree": 3, "disagree": 0}, "on_each_pair's_order": {"agree": 1, "disagree": 0, "too_close_to_tell": 2}, "mean_difference": -0.227, "mean_absolute_difference_as_percent_of_the_mean_size": 13.7, "mean_absolute_difference_in_changes_between_members_as_percent_of_their_mean_size": null}}}, {"quantity": "the reaction energy, in eV", "methods_and_checks": ["Plane-wave PAW DFT, with waves that fade out about a cutoff of 510 eV and end at 561, the one k-point (¼, ¼, ¼) and 0.01 eV of Gaussian smearing. A learned potential proposed each route, and r²SCAN and HSE06 each relaxed its ends and its elastic band, unless a member's note says otherwise. The other hybrids are single points on HSE06's path, and the other functionals on r²SCAN's. Each member has its own lowest route, so the partner atoms can differ, as well as what the series changes. A route has a start and an end. Each is this route's own local minimum, with the reactants or the products side by side, and their lowest form can lie well under it. A site alone was relaxed once from the clean stack's structure, with no search for lower forms. Against 10 measured activation energies of H₂'s reaction with dangling bonds and of the H's loss, with zero-point terms, HSE06 was 0.35 eV off on average (16% of their size). That missed our marks, but beat predicting no change between like cases. The others' mean misses were: HISS 0.36 eV (17%), r²SCAN 0.39 eV (18%). At the Si and Ge of a channel, its barriers counted from H₂ in the gas were on average 0.33 eV too low (21%), and its energies to free an H atom 0.48 eV too high (18%). Some of the measured barriers count from H₂ dissolved in the oxide, which could move that first error by 0.1 eV (6%) either way. Those are all in Si, SiGe, SiC or SiO₂, and no other material's, passivant's or step's energy was checked."], "members": [{"member": "0%: a vacancy of O, with Si", "note": "In HSE06 the molecule starts bonded to Hf140, 1.45 eV under the separated parts, so the barrier from the start includes freeing it from there.", "HSE06": 1.68, "HISS": 1.69, "r²SCAN": 1.6, "r²SCAN+rVV10": 1.62, "RPBE": 1.68}, {"member": "25%: a vacancy of O, with Si₀.₇₅Ge₀.₂₅", "note": "In HSE06 the molecule starts bonded to Hf140, 1.45 eV under the separated parts, so the barrier from the start includes freeing it from there.", "HSE06": 1.61, "HISS": 1.61, "r²SCAN": 1.53, "r²SCAN+rVV10": 1.56, "RPBE": 1.62}, {"member": "50%: a vacancy of O, with Si₀.₅Ge₀.₅", "note": "In HSE06 the molecule starts bonded to Hf140, 1.45 eV under the separated parts, so the barrier from the start includes freeing it from there.", "HSE06": 1.68, "HISS": 1.68, "r²SCAN": 1.58, "r²SCAN+rVV10": 1.61, "RPBE": 1.68}], "agreement": {"margin": 0.05, "all methods": {"on_each_member's_sign": {"agree": 3, "disagree": 0}, "on_each_pair's_order": {"agree": 1, "disagree": 0, "too_close_to_tell": 2}}, "HISS against HSE06": {"on_each_member's_sign": {"agree": 3, "disagree": 0}, "on_each_pair's_order": {"agree": 2, "disagree": 0, "too_close_to_tell": 1}, "mean_difference": 0.00333, "mean_absolute_difference_as_percent_of_the_mean_size": 0.2, "mean_absolute_difference_in_changes_between_members_as_percent_of_their_mean_size": null}, "r²SCAN against HSE06": {"on_each_member's_sign": {"agree": 3, "disagree": 0}, "on_each_pair's_order": {"agree": 1, "disagree": 0, "too_close_to_tell": 2}, "mean_difference": -0.0867, "mean_absolute_difference_as_percent_of_the_mean_size": 5.2, "mean_absolute_difference_in_changes_between_members_as_percent_of_their_mean_size": null}, "r²SCAN+rVV10 against HSE06": {"on_each_member's_sign": {"agree": 3, "disagree": 0}, "on_each_pair's_order": {"agree": 1, "disagree": 0, "too_close_to_tell": 2}, "mean_difference": -0.06, "mean_absolute_difference_as_percent_of_the_mean_size": 3.6, "mean_absolute_difference_in_changes_between_members_as_percent_of_their_mean_size": null}, "RPBE against HSE06": {"on_each_member's_sign": {"agree": 3, "disagree": 0}, "on_each_pair's_order": {"agree": 2, "disagree": 0, "too_close_to_tell": 1}, "mean_difference": 0.00333, "mean_absolute_difference_as_percent_of_the_mean_size": 0.2, "mean_absolute_difference_in_changes_between_members_as_percent_of_their_mean_size": null}}}, {"quantity": "the top's height over the separated reactants, with the site neutral, any molecule in the gas and any carrier at the band edge of the material that each member names, in eV", "methods_and_checks": ["Plane-wave PAW DFT, with waves that fade out about a cutoff of 510 eV and end at 561, the one k-point (¼, ¼, ¼) and 0.01 eV of Gaussian smearing. A learned potential proposed each route, and r²SCAN and HSE06 each relaxed its ends and its elastic band, unless a member's note says otherwise. The other hybrids are single points on HSE06's path, and the other functionals on r²SCAN's. Each member has its own lowest route, so the partner atoms can differ, as well as what the series changes. A route has a start and an end. Each is this route's own local minimum, with the reactants or the products side by side, and their lowest form can lie well under it. A site alone was relaxed once from the clean stack's structure, with no search for lower forms. Against 10 measured activation energies of H₂'s reaction with dangling bonds and of the H's loss, with zero-point terms, HSE06 was 0.35 eV off on average (16% of their size). That missed our marks, but beat predicting no change between like cases. The others' mean misses were: HISS 0.36 eV (17%), r²SCAN 0.39 eV (18%). At the Si and Ge of a channel, its barriers counted from H₂ in the gas were on average 0.33 eV too low (21%), and its energies to free an H atom 0.48 eV too high (18%). Some of the measured barriers count from H₂ dissolved in the oxide, which could move that first error by 0.1 eV (6%) either way. Those are all in Si, SiGe, SiC or SiO₂, and no other material's, passivant's or step's energy was checked."], "members": [{"member": "0%: a vacancy of O, with Si", "note": "In HSE06 the molecule starts bonded to Hf140, 1.45 eV under the separated parts, so the barrier from the start includes freeing it from there.", "HSE06": 1.87, "HISS": 1.97, "r²SCAN": 1.58, "r²SCAN+rVV10": 1.39, "RPBE": 2.14}, {"member": "25%: a vacancy of O, with Si₀.₇₅Ge₀.₂₅", "note": "In HSE06 the molecule starts bonded to Hf140, 1.45 eV under the separated parts, so the barrier from the start includes freeing it from there.", "HSE06": 1.85, "HISS": 1.95, "r²SCAN": 1.56, "r²SCAN+rVV10": 1.37, "RPBE": 2.13}, {"member": "50%: a vacancy of O, with Si₀.₅Ge₀.₅", "note": "In HSE06 the molecule starts bonded to Hf140, 1.45 eV under the separated parts, so the barrier from the start includes freeing it from there.", "HSE06": 1.85, "HISS": 1.95, "r²SCAN": 1.56, "r²SCAN+rVV10": 1.37, "RPBE": 2.12}], "agreement": {"margin": 0.05, "all methods": {"on_each_member's_sign": {"agree": 3, "disagree": 0}, "on_each_pair's_order": {"agree": 0, "disagree": 0, "too_close_to_tell": 3}}, "HISS against HSE06": {"on_each_member's_sign": {"agree": 3, "disagree": 0}, "on_each_pair's_order": {"agree": 0, "disagree": 0, "too_close_to_tell": 3}, "mean_difference": 0.1, "mean_absolute_difference_as_percent_of_the_mean_size": 5.4, "mean_absolute_difference_in_changes_between_members_as_percent_of_their_mean_size": null}, "r²SCAN against HSE06": {"on_each_member's_sign": {"agree": 3, "disagree": 0}, "on_each_pair's_order": {"agree": 0, "disagree": 0, "too_close_to_tell": 3}, "mean_difference": -0.29, "mean_absolute_difference_as_percent_of_the_mean_size": 15.6, "mean_absolute_difference_in_changes_between_members_as_percent_of_their_mean_size": null}, "r²SCAN+rVV10 against HSE06": {"on_each_member's_sign": {"agree": 3, "disagree": 0}, "on_each_pair's_order": {"agree": 0, "disagree": 0, "too_close_to_tell": 3}, "mean_difference": -0.48, "mean_absolute_difference_as_percent_of_the_mean_size": 25.9, "mean_absolute_difference_in_changes_between_members_as_percent_of_their_mean_size": null}, "RPBE against HSE06": {"on_each_member's_sign": {"agree": 3, "disagree": 0}, "on_each_pair's_order": {"agree": 0, "disagree": 0, "too_close_to_tell": 3}, "mean_difference": 0.273, "mean_absolute_difference_as_percent_of_the_mean_size": 14.7, "mean_absolute_difference_in_changes_between_members_as_percent_of_their_mean_size": null}}}]}